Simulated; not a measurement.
{"formula": "BaIr2Ga3", "space_group": "Cmcm", "property": "Mössbauer parameters", "of": {"nucleus": "193Ir"}, "method": {"name": "r²SCAN", "program": "dft", "known_error": "These runs use's own PAW data, which differ from the ground state's."}, "notes": ["Spin–orbit coupling is left out, which can move the gradients at and beside Ir. In our tests it moved some heavy elements' by next to nothing, and Bi's in Bi₂Se₃ by over half."], "structure": {"cell": {"a": 10.651, "b": 7.756, "c": 5.681}, "sites": [["Ba", "4c", 0, 0.1518, 0.25], ["Ir", "8e", 0.3081, 0, 0], ["Ga", "4c", 0, 0.5771, 0.25], ["Ga", "8g", 0.1992, 0.7803, 0.25]], "relaxed_in": "r²SCAN", "starting_structure": "a calculated one from the Open Quantum Materials Database"}, "values": {"sites": {"Ir": {"isomer_shift_mm_per_s": -0.31, "quadrupole_splitting_mm_per_s": -3.5, "Vzz_1e21_V_per_m2": -22.6, "asymmetry": 0.12, "Vzz_axis": "at 47° to its shortest bond (to Ga)"}}}, "ground_state": {"method": "r²SCAN", "program": "dft", "energy_above_hull_meV_per_atom": 0, "magnetic_order": "none"}, "notes_on_the_results": {"notes": ["The parameters are for atoms at rest. Velocities are for the γ ray of 73 keV. The splitting has the sign of eQVzz, for the ground level's tabulated quadrupole moment Q of +751 mb (Stone, IAEA, INDC(NDS)-0833, 2021).", "By Löwdin's projections in the DFT code, Ir's d orbitals hold 8.11 electrons, and dxy + dx²−y² − (dxz + dyz)/2 − dz² is +0.13, with z along the axis of Vzz. These counts move charge from anions to cations, so they compare only between sites with like neighbours, and to about 0.03 electron. A positive imbalance makes Vzz more positive, but uneven p orbitals, which aren't counted, often outweigh it.", "The isomer shift is against Ir metal, from the density at the nucleus by a straight line that is fitted to the measured shifts of 7 sites. So few sites make the known error itself unsure, and five of them are complex ions, which we calculated in salts of our own choice."]}, "run_times": {"this_property": ["r²SCAN single point with electric field gradients (12 atoms, 768 k-points): 45 s on 4 vCPUs (Intel Xeon).", "r²SCAN single point with electric field gradients on a coarser k-mesh as a check (12 atoms, 420 k-points): 29 s on 4 vCPUs (Intel Xeon).", "r²SCAN single point (12 atoms, 420 k-points): 17 s on 16 vCPUs (AMD EPYC).", "Together these used 9.5 vCPU-minutes."]}}